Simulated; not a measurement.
{"formula": "CuGeO3", "space_group": "Pmma", "property": "vacancy", "of": {"defect": "Cu vacancy", "charge": 0}, "method": {"name": "r²SCAN+rVV10 supercell, relaxed in a fixed cell", "program": "our DFT code", "known_error": "In 25 pure metals the vacancy's energy was 0.3 eV from the measured one on average and up to 1.1 eV off, and five vacancies other than O's in compounds with a gap were 0.2 to 1.1 eV too low; no alloy or metallic compound was checked, and of magnetic compounds only two oxides, whose O vacancies were 0.3 and 0.9 eV too high."}, "notes": ["It is in an antiferromagnetic supercell of 160 atoms that repeats every 12.7 Å.", "In the compound the chemical potential of Cu is at most its element's, and wherever it is lower, the vacancy costs less by as much.", "Only the neutral defect was calculated, though in a crystal with a gap a charged one may cost less.", "The remaining notes are on the crystal's structure and ground state.", "Without a U, the gap in r²SCAN+rVV10 of a compound with moments on an open d shell can be several times too narrow.", "r²SCAN+rVV10 can choose the wrong magnetic order, or give one to a crystal that really has none."], "caution": "Some of these results are doubtful; see the notes after them.", "values": {"formation_energy_with_its_atom_put_in_its_element_eV": 3.53, "the_same_with_no_atom_moved_eV": 4.49, "element_as": "fcc Cu (space group Fm-3m)", "change_of_net_moment_muB": 1.0}, "structure": {"cell": {"a": 8.23, "b": 2.947, "c": 4.819}, "sites": [["Cu", "2a", 0, 0, 0], ["Ge", "2f", 0.25, 0.5, 0.4337], ["O", "2e", 0.25, 0, 0.6403], ["O", "4j", 0.0776, 0.5, 0.2222]], "relaxed_in": "r²SCAN+rVV10", "starting_structure": "a calculated one from the Materials Project"}, "ground_state": {"method": "r²SCAN+rVV10", "program": "our DFT code", "energy_above_hull_meV_per_atom": 61, "magnetic_order": "antiferromagnetic"}, "notes_on_the_results": {"notes": ["A magnetic order or a slight distortion makes its Cu atoms unlike, and this is the cheapest that was calculated.", "Relaxing moves the nearest atoms: 4 O by 0.14 Å outwards.", "The crystal's gap in r²SCAN+rVV10 is 1.65 eV, and the vacancy leaves 4.0 empty states in it, about 0.6 eV above the valence band. Further empty levels lie down to about 0.1 eV under the conduction band.", "Many real oxides, nitrides and halides trap a hole on one or two anions beside a cation's vacancy, and a functional without exact exchange tends to spread it. So such a vacancy's empty levels may lie much deeper in the gap, and nothing here shows that it is a shallow acceptor.", "A learned potential (PET-OMat) gave DFT its first guesses, and found no other low minimum by pushing the atoms around this vacancy. From the undistorted crystal, DFT reached the same energy. Six further starting structures for DFT had a new bond between two of the vacancy's anions. Those gave no clearly lower form. Also relaxed: another Cu, at the same energy (its largest move is O's 0.33 Å).", "The remaining notes are on the crystal's structure and ground state.", "The crystal's relaxation began in space group Pbam with 80 atoms in the primitive cell, and ended within 0.03 Å of the higher symmetry of space group Pmma.", "An estimate puts this formula's other structure higher. It rests on a stored DFT result in VASP's r²SCAN+rVV10, shifted by a fit to the scale of our DFT code's r²SCAN+rVV10. Only the shift depends on a structure that a learned potential relaxed."]}, "run_times": {"this_property": ["Choice of a supercell: 1 s on 16 vCPUs (Intel Xeon).", "The learned potential PET-OMat, relaxations of a supercell with a vacancy (159 atoms, 2 defect positions): 2.3 min on 16 vCPUs (AMD EPYC).", "Our DFT code, r²SCAN+rVV10 relaxation in a fixed cell, 11 runs (4 k-points, spin-polarised): from 1.9 min (159 atoms, 6 steps) to 9.0 min (159 atoms, 11 steps) on 16 vCPUs (Intel Xeon), summing to 52 min.", "Our DFT code, r²SCAN+rVV10 single point, 6 runs (spin-polarised): from 22 s (80 atoms, 8 k-points) to 4.5 min (159 atoms, 16 k-points) on 16 vCPUs (Intel Xeon), summing to 11 min.", "Together these used 17 vCPU-hours.", "Its runs, timed or not, include those on the perfect crystal, but not any shared ones behind its element's energy."]}}